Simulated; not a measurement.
{"formula": "YPtBi", "space_group": "F-43m", "property": "orbital make-up of the electronic states", "method": {"name": "r²SCAN+rVV10, with Löwdin's projections of the states", "program": "our DFT code", "known_error": "In our tests on 61 crystals, our DFT code and VASP agreed within 0.05 eV on a centre and 1 point on a share nine times in ten, but another choice of orbitals often changes a share by 10 to 60% of itself, and typically moves a centre by 0.1 eV, or by 0.3 for an early metal's d and 0.7 for a metal's p."}, "notes": ["Our DFT code projects the states on free atoms' orbitals, made orthogonal by Löwdin's method, and our own script averages over energy, so counts and shares are approximate.", "A shell's centre is the mean energy of the middle 80% of its filled states, over all its element's atoms, and its marks are the means around their 10% and 90% points. Its count includes its share of the bonds, so a formally empty shell has one too.", "Energies are from the Fermi level, and states are counted down to −12 eV, or −17 for Y 4d, Bi 6s and Bi 6p. A shell may have gaps between its marks, so its centre is a mean and needn't be a level. Weight in a distant band can pull a mark far out, and the centre too.", "Densities of states are of both spins, and are converged to about 5%, except beside narrow peaks and in dips. Those at the Fermi level are averaged over about 0.1 eV, so beside a steep edge they take in its tail.", "The rest of the states lies in shells that aren't named, such as most elements' outer s, or in no orbital, as between the atoms. Most metals' empty p shells aren't projected on, so their neighbours' counts and shares take in part of that weight.", "The d shell of Y is wide enough to take in part of the neighbours' states, so its weight in the filled states and at the Fermi level can be too high.", "These states are calculated without spin–orbit coupling, which would split Bi 6p and Pt 5d."], "caution": "The crystal's structure or ground state is in some doubt; see the notes after the results.", "structure": {"cell": {"a": 6.675}, "sites": [["Y", "4a", 0, 0, 0], ["Pt", "4c", 0.25, 0.25, 0.25], ["Bi", "4b", 0.5, 0.5, 0.5]], "relaxed_in": "r²SCAN+rVV10", "starting_structure": "a calculated one from the Materials Project"}, "values": {"filled_shells": {"Y 4d": {"electrons_per_atom": 2.1, "centre_eV": -2.99, "lower_mark_eV": null, "upper_mark_eV": -0.9}, "Pt 5d": {"electrons_per_atom": 9.0, "centre_eV": -3.81, "lower_mark_eV": -4.9, "upper_mark_eV": -2.4}, "Bi 6s": {"electrons_per_atom": 1.7, "centre_eV": -11.81, "lower_mark_eV": -12.2, "upper_mark_eV": -7.7}, "Bi 6p": {"electrons_per_atom": 3.6, "centre_eV": -3.46, "lower_mark_eV": -5.7, "upper_mark_eV": -1.2}}, "states_at_the_fermi_level_per_eV_per_atom": 0.01, "mean_states_per_eV_per_atom_in_ranges_from_the_fermi_level": {"−1.5 to 0 eV": 0.38, "−0.3 to 0 eV": 0.036, "0 to 0.3 eV": 0.011, "0 to 1.5 eV": 0.35}, "shares_at_the_fermi_level_percent": {"Y 4d": 67, "Bi 6p": 19, "Pt 5d": 3, "Bi 6s": 2, "the rest": 9}, "states_at_the_fermi_level_per_eV_per_atom_of_its_element": {"Y 4d": 0.021, "Pt 5d": 0.001, "Bi 6s": 0.0, "Bi 6p": 0.006}}, "ground_state": {"method": "r²SCAN+rVV10", "program": "our DFT code", "energy_above_hull_meV_per_atom": 0, "magnetic_order": "none"}, "notes_on_the_results": {"notes": ["Part of Y 4d lies far down, among the s bands, which pull its lower mark down to −7.5 eV, so that isn't given as a value.", "Within 1.5 eV of the Fermi level the density of states, per eV and atom and averaged over about 0.1 eV, is highest (1.04) at the lower end of that range. Within 1.5 eV of the Fermi level it is lowest (0.006) at +0.05 eV.", "The remaining notes are on the crystal's structure and ground state.", "The ground state's bands, in r²SCAN+rVV10, touch or overlap only slightly, and that functional can close a real gap."]}, "run_times": {"this_property": ["Our DFT code, r²SCAN+rVV10 single point with density of states (3 atoms, 9×9×9 k-mesh, 17×17×17 k-mesh for the density of states): 17 s on 4 vCPUs (AMD EPYC)."]}}